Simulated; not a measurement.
{"formula": "SrAcCrO4", "space_group": "I4mm", "property": "effective masses", "method": {"name": "r²SCAN+U without spin–orbit coupling or phonons, as the bare bands' conductivity masses, averaged over each edge's carriers at 300 K", "program": "The DFT code and BoltzTraP2 26.3.1"}, "notes": ["A carrier's mass is the harmonic mean over directions.", "The distance to the next band is the least at one k-point, among the states within 0.1 eV of the edge.", "Spin–orbit coupling on its heavy atoms can change the masses markedly.", "The moments are held in their order, which a real crystal may have lost at 300 K. Another order, even of nearly the same energy, can halve or double a heavy mass.", "Values are capped at 50 mₑ. A heavier mass is only rough, and the interpolation's noise can make it far too light.", "These masses can depend strongly on the U, and with the same U two codes differed by a quarter in one of our tests. Real carriers in such a crystal may hop as small polarons, which are left out.", "The remaining notes are on the crystal's structure and ground state.", "In our tests on oxides, the gap in r²SCAN with a U missed measured ones by 0.5 eV on average, and was about as often too wide as too narrow.", "r²SCAN+U can choose the wrong magnetic order, or give one to a crystal that really has none."], "caution": "Some of these results are doubtful; see the notes after them.", "values": {"electron_mass_mₑ": 0.59, "electron_masses_by_direction_mₑ": {"in the ab plane": 0.51, "along c": 0.87}, "electron_density_of_states_mass_mₑ": 0.6, "effective_density_of_conduction_states_at_300_K_per_cm3": 1.2e+19, "distance_to_the_next_conduction_band_of_its_spin_eV": 0.22, "hole_mass_mₑ": 4.2, "hole_masses_by_direction_mₑ": {"in the ab plane": 2.8, "along c": "over 50"}, "hole_density_of_states_mass_mₑ": 7.0, "effective_density_of_valence_states_at_300_K_per_cm3": 4.6e+20, "distance_to_the_next_valence_band_of_its_spin_eV": 0.25}, "structure": {"cell": {"a": 3.908, "c": 12.706}, "sites": [["Sr", "2a", 0, 0, 0], ["Cr", "2a", 0, 0, 0.3661], ["Ac", "2a", 0, 0, 0.7189], ["O", "2a", 0, 0, 0.1982], ["O", "2a", 0, 0, 0.5247], ["O", "4b", 0, 0.5, 0.3591]], "relaxed_in": "r²SCAN+U (U = 1 eV on Cr)", "starting_structure": "a calculated one, made by putting other elements into a structure from the Materials Project or the Crystallography Open Database and relaxing it with the learned potential PET-OMat"}, "ground_state": {"method": "r²SCAN+U", "program": "dft", "energy_above_hull_meV_per_atom": 0, "magnetic_order": "antiferromagnetic"}, "notes_on_the_results": {"notes": ["Holes: 2.80 mₑ in the ab plane and 360 along c, with a harmonic mean of 4.19. Their density-of-states mass, with all bands and valleys, is 6.99 mₑ. At the edge's own wavevector, the next band of its spin lies 0.38 eV lower. Among the states within 0.1 eV of the edge, that vertical distance falls to about 0.25 eV.", "The magnetic cell is twice as large as the crystal's primitive cell. That folds the bands, so the next band can be the same one, brought from another wavevector."], "on_the_method": {"known_error": "We have no test on magnets or on bands as narrow as its holes', whose masses depend strongly on the functional and the U, and whose real carriers often hop as small polarons."}}, "run_times": {"this_property": ["r²SCAN+U single point with band energies, 6 runs (14 atoms, 200 k-points, spin-polarised): from 19 s (bands at 4 k-points) to 79 s (bands at 284 k-points) on 16 vCPUs (AMD EPYC), summing to 5.2 min.", "BoltzTraP2, band interpolation and Boltzmann transport (14 atoms, 10 bands, 407 irreducible k-points): 16 s on 4 vCPUs (Intel Xeon).", "Together these used 83 vCPU-minutes."]}}